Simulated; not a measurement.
{"formula": "AgSO4", "space_group": "C2/c", "property": "electric field gradients and quadrupole couplings", "method": {"name": "r²SCAN", "program": "dft", "known_error": "In our tests on 74 crystals, none a known magnet or with a U, 83 quadrupole couplings lay typically 10% from the measured ones, but small ones can be far off, and in four salts with nearly degenerate d orbitals Fe's Mössbauer splittings were mostly 1.6 to 3 times too large."}, "notes": ["The gradients are for atoms at rest. Vzz is the tensor's principal value of largest size. A coupling is the size of eQVzz/h, for the isotope's tabulated quadrupole moment Q (Stone, IAEA, INDC(NDS)-0833, 2021). A site's number counts its element's sites in the structure's order.", "The gradients are those of the magnetic state, whose order, uneven filling of the orbitals or slight distortion can give a site a gradient or an asymmetry that the structure's symmetry forbids. Where it makes a site's atoms differ, the largest is given. An NQR line leaves out the hyperfine field of that order, which would split it.", "The remaining notes are on the crystal's structure and ground state.", "r²SCAN can choose the wrong magnetic order, or give one to a crystal that really has none."], "caution": "Some of these results are doubtful; see the notes after them.", "structure": {"cell": {"a": 13.017, "b": 13.772, "c": 9.507, "beta": 132.32}, "sites": [["Ag", "4a", 0, 0, 0], ["Ag", "4b", 0, 0.5, 0], ["Ag", "4c", 0.25, 0.25, 0], ["Ag", "4d", 0.25, 0.25, 0.5], ["S", "8f", 0.0285, 0.2356, 0.0556], ["S", "8f", 0.2294, 0.4764, 0.96], ["O", "8f", 0.0589, 0.2621, 0.9362], ["O", "8f", 0.0839, 0.1378, 0.1418], ["O", "8f", 0.0946, 0.3052, 0.2153], ["O", "8f", 0.1243, 0.2415, 0.5734], ["O", "8f", 0.133, 0.4282, 0.7718], ["O", "8f", 0.155, 0.4589, 0.4906], ["O", "8f", 0.1696, 0.0402, 0.5195], ["O", "8f", 0.1962, 0.1019, 0.894]], "relaxed_in": "r²SCAN", "starting_structure": "a calculated one from the Materials Cloud three-dimensional crystals database, as copied in the data set Massive Atomic Diversity"}, "values": {"sites": {"Ag1": {"Vzz_1e21_V_per_m2": -3.38, "asymmetry": 0.91}, "Ag2": {"Vzz_1e21_V_per_m2": -2.3, "asymmetry": 0.65}, "Ag3": {"Vzz_1e21_V_per_m2": -3.75, "asymmetry": 0.41}, "Ag4": {"Vzz_1e21_V_per_m2": -5.54, "asymmetry": 0.92}, "S1": {"Vzz_1e21_V_per_m2": -0.63, "asymmetry": 0.81, "isotope": "33S", "quadrupole_coupling_size_MHz": 1.06, "highest_NQR_line_MHz": 0.587}, "S2": {"Vzz_1e21_V_per_m2": 0.46, "asymmetry": 0.82, "isotope": "33S", "quadrupole_coupling_size_MHz": 0.777, "highest_NQR_line_MHz": 0.43}, "O1": {"Vzz_1e21_V_per_m2": 13.3, "asymmetry": 0.49, "Vzz_axis": "towards a neighbouring S", "isotope": "17O", "quadrupole_coupling_size_MHz": 8.26, "highest_NQR_line_MHz": 2.37}, "O2": {"Vzz_1e21_V_per_m2": 13.3, "asymmetry": 0.54, "Vzz_axis": "towards a neighbouring S", "isotope": "17O", "quadrupole_coupling_size_MHz": 8.22, "highest_NQR_line_MHz": 2.35}, "O3": {"Vzz_1e21_V_per_m2": 12.6, "asymmetry": 0.75, "Vzz_axis": "towards a neighbouring S", "isotope": "17O", "quadrupole_coupling_size_MHz": 7.82, "highest_NQR_line_MHz": 2.15}, "O4": {"Vzz_1e21_V_per_m2": 13.2, "asymmetry": 0.51, "Vzz_axis": "towards a neighbouring S", "isotope": "17O", "quadrupole_coupling_size_MHz": 8.17, "highest_NQR_line_MHz": 2.34}, "O5": {"Vzz_1e21_V_per_m2": 13.2, "asymmetry": 0.58, "Vzz_axis": "towards a neighbouring S", "isotope": "17O", "quadrupole_coupling_size_MHz": 8.16, "highest_NQR_line_MHz": 2.32}, "O6": {"Vzz_1e21_V_per_m2": 13.4, "asymmetry": 0.58, "Vzz_axis": "towards a neighbouring S", "isotope": "17O", "quadrupole_coupling_size_MHz": 8.29, "highest_NQR_line_MHz": 2.35}, "O7": {"Vzz_1e21_V_per_m2": 13.4, "asymmetry": 0.53, "Vzz_axis": "at 12° to its shortest bond (to S)", "isotope": "17O", "quadrupole_coupling_size_MHz": 8.27, "highest_NQR_line_MHz": 2.37}, "O8": {"Vzz_1e21_V_per_m2": 12.6, "asymmetry": 0.68, "Vzz_axis": "towards a neighbouring S", "isotope": "17O", "quadrupole_coupling_size_MHz": 7.83, "highest_NQR_line_MHz": 2.18}}}, "ground_state": {"method": "r²SCAN", "program": "dft", "energy_above_hull_meV_per_atom": 0, "magnetic_order": "ferrimagnetic"}, "notes_on_the_results": {"notes": ["By Löwdin's projections, O1's p orbital along the axis of Vzz holds 1.45 electrons, and the two across it 1.76 each on average; O6's p orbital along the axis of Vzz holds 1.44 electrons, and the two across it 1.76 each on average; O7's p orbital along the axis of Vzz holds 1.45 electrons, and the two across it 1.76 each on average. These counts move charge from anions to cations, so they compare only between sites with like neighbours, and to about 0.03 electron. In our tests such counts followed large changes of a gradient, but not always those of about 10%.", "Where the asymmetry is near 1, Vzz's sign and axis say little.", "The remaining notes are on the crystal's structure and ground state.", "Its opposed Ag moments are equal, as in an antiferromagnet, and it counts as ferrimagnetic only because no symmetry relates their sites.", "Without a U, the gap in r²SCAN of a compound with moments on an open d shell can be several times too narrow."]}, "run_times": {"this_property": ["r²SCAN single point with electric field gradients (48 atoms, 4×4×4 k-mesh, spin-polarised): 75 s on 16 vCPUs (AMD EPYC).", "r²SCAN single point (48 atoms, 4×4×4 k-mesh, spin-polarised): 1.7 min on 16 vCPUs (AMD EPYC).", "Together these used 47 vCPU-minutes."]}}